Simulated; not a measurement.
{"formula": "Gd3TaO7", "space_group": "P-1", "property": "band gap", "method": {"name": "HSE06, without phonons or spin–orbit coupling, but for the values that name the coupling", "program": "dft"}, "notes": ["The least direct gap is taken within one spin.", "That is with the moments along c, and is only an estimate, since a magnet's band edges may be other states in the two methods.", "Coordinates of k are in the reciprocal axes of the conventional cell.", "The remaining notes are on the crystal's structure and ground state.", "r²SCAN can choose the wrong magnetic order, or give one to a crystal that really has none."], "caution": "The crystal's structure or ground state is in some doubt; see the notes after the results.", "structure": {"cell": {"a": 6.418, "b": 6.523, "c": 7.62, "alpha": 73.16, "beta": 89.85, "gamma": 82.59}, "sites": [["Gd", "2i", 0.2613, 0.4649, 0.383], ["Gd", "2i", 0.2613, 0.4596, 0.8894], ["Gd", "2i", 0.4546, 0.9929, 0.7503], ["Ta", "1a", 0, 0, 0], ["Ta", "1b", 0, 0, 0.5], ["O", "2i", 0.0771, 0.6741, 0.1007], ["O", "2i", 0.0791, 0.6794, 0.5577], ["O", "2i", 0.0796, 0.9667, 0.759], ["O", "2i", 0.2879, 0.0685, 0.0159], ["O", "2i", 0.2886, 0.0693, 0.4504], ["O", "2i", 0.4424, 0.3494, 0.6643], ["O", "2i", 0.4575, 0.3625, 0.1588]], "relaxed_in": "r²SCAN", "starting_structure": "a calculated one from the Alexandria database"}, "values": {"band_gap_eV": 5.06, "gap_type": "between opposite spins", "valence_top_at": "Γ", "conduction_bottom_at": "zone-boundary point k = (0.5, 0, 0)", "least_direct_gap_eV": 5.09, "least_direct_gap_at": "Γ", "band_gap_with_spin_orbit_eV": 4.99}, "ground_state": {"method": "r²SCAN", "program": "dft", "energy_above_hull_meV_per_atom": 0, "band_gap_eV": 3.84, "band_gap_with_spin_orbit_eV": 3.77, "magnetic_order": "ferrimagnetic", "kind_of_order_is_decided_in_this_method": false}, "notes_on_the_results": {"notes": ["The valence top is in the spin of the negative moments, and the conduction bottom in the other.", "The gap with spin–orbit coupling is HSE06's, less the 0.07 eV that the coupling takes from the gap in r²SCAN on this structure.", "The remaining notes are on the crystal's structure and ground state.", "The magnetic order is undecided, since the lowest states are too close to rank with confidence. Its opposed Gd moments are equal, as in an antiferromagnet, and it counts as ferrimagnetic only because no symmetry relates their sites.", "The gap depends on the order: in r²SCAN and on the same k-points, another state, with a net moment of 7.0 μB per formula unit, has a gap that is 0.06 eV narrower."], "on_the_method": {"known_error": "In our tests on 35 oxides of early transition metals to which it gave over 4 eV, HSE06's gap was always wider than the measured one, mostly an edge of absorption, by 1.0 eV on average."}}, "run_times": {"this_property": ["HSE06 single point with band energies (22 atoms, 18 k-points, bands at 4 k-points, spin-polarised): 69 s on 16 vCPUs (AMD EPYC)."]}}